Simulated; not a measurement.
{"formula": "S", "space_group": "P2_12_12_1", "property": "band gap under pressure", "method": {"name": "r²SCAN+rVV10, from cells of slightly less and more volume with the shape and atoms relaxed, at 0 K", "program": "dft", "known_error": "In our tests of r²SCAN on nine mostly stiff crystals without moments, the gap's dE/d ln V was on average 1.0 eV from the measured one and its dE/dP 7 meV per GPa, though a soft crystal's error per GPa can be many times that."}, "notes": ["Its molecules, chains or layers are only weakly bound to one another, so the modulus, and any slope per GPa, is rough.", "The remaining notes are on the crystal's structure and ground state.", "A crystal with this formula and space group has been made, but this one began from another, predicted structure, and needn't have the same arrangement of atoms.", "Another structure of this formula, a measured one (COD 9011362) in space group Fddd, made of separate S₈ molecules, lies 29 meV per atom below the crystal.", "The gap in r²SCAN+rVV10 is typically 20 to 30% too narrow, by our tests."], "caution": "Some of these results are doubtful; see the notes after them.", "values": {"gap_slope_with_pressure_meV_per_GPa": -169, "gap_slope_with_log_volume_eV": 1.63, "least_direct_gap_slope_with_log_volume_eV": 0.9, "hydrostatic_bulk_modulus_GPa": 9.6}, "measured": ["Measured on S (orthorhombic, Fddd): bulk modulus 7.7 GPa.", "Measured on S (orthorhombic, Fddd): bulk modulus 7.61 GPa.", "Measured on S (amorphous, glassy): bulk modulus 7.9 GPa (273 K).", "Measured on S (orthorhombic, Fddd): pressure slope of the gap -74 meV/GPa (298 K, indirect gap, up to 25 GPa, optical absorption)."], "structure": {"cell": {"a": 7.056, "b": 6.782, "c": 8.197}, "sites": [["S", "4a", 0.0083, 0.156, 0.0868], ["S", "4a", 0.2372, 0.576, 0.3041], ["S", "4a", 0.2883, 0.7686, 0.1086], ["S", "4a", 0.2505, 0.0458, 0.2005]], "relaxed_in": "r²SCAN+rVV10", "starting_structure": "a calculated one from the Alexandria database"}, "ground_state": {"method": "r²SCAN+rVV10", "program": "dft", "energy_above_hull_meV_per_atom": 29, "band_gap_eV": 1.74, "magnetic_order": "none"}, "notes_on_the_results": {"notes": ["With 2% less and more volume (steps of 0.02 in ln V), and the shape and atoms relaxed, the pressure changes by +0.21 and −0.18 GPa, which is a bulk modulus of 9.6 GPa. Each 1% of volume changes a by 0.23%, b by 0.32% and c by 0.45%.", "The r²SCAN+rVV10 gap changes by −32 meV when squeezed and by +33 meV when stretched, so dE/d ln V is 1.63 eV and dE/dP is −168.9 meV per GPa.", "The least direct gap changes by −18 meV when squeezed and by +18 meV when stretched, so its dE/d ln V is 0.90 eV and its dE/dP is −93.6 meV per GPa.", "A slope of under 1 eV in the volume is within the method's error, so even its sign is unsure.", "The remaining notes are on the crystal's structure and ground state.", "The crystal's relaxation moved far from the starting structure."]}, "run_times": {"this_property": ["r²SCAN+rVV10 relaxation in a fixed cell, 6 runs (16 atoms, 96 k-points): from 8 s (1 step) to 25 s (8 steps) on 16 vCPUs, summing to 1.7 min.", "r²SCAN+rVV10 single point with band energies, 3 runs (16 atoms, 36 k-points, bands at 32 k-points): 5 to 8 s each on 16 vCPUs (AMD EPYC), summing to 19 s.", "Together these used 32 vCPU-minutes."]}}